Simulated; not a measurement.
{"formula": "C5H7N3O3", "space_group": "P2_1/c", "property": "effective masses", "method": {"name": "r²SCAN+rVV10 without spin–orbit coupling or phonons, as the bare bands' conductivity masses, averaged over each edge's carriers at 300 K", "program": "The DFT code and BoltzTraP2 26.3.1"}, "notes": ["A carrier's mass is the harmonic mean over directions.", "The distance to the next band is the least at one k-point, among the states within 0.1 eV of the edge.", "A density-of-states mass gives the effective density of states at 300 K, and can lie under the conductivity mass where a band isn't parabolic.", "Coordinates of k are in the reciprocal axes of the conventional cell.", "The remaining notes are on the crystal's structure and ground state.", "In a crystal of molecules, the gap in r²SCAN+rVV10 was typically 35 to 45% narrower than by G₀W₀ in our tests."], "values": {"electron_mass_mₑ": 8.8, "electron_masses_by_direction_mₑ": {"at 9° from [10−1]": 5.3, "along [101]": 9.8, "along b": 19}, "electron_density_of_states_mass_mₑ": 11, "effective_density_of_conduction_states_at_300_K_per_cm3": 8.9e+20, "conduction_bottom_at": "near k = (0.35, 0, −0.17)", "distance_to_the_next_conduction_band_eV": 0.0, "hole_mass_mₑ": 7.7, "hole_masses_by_direction_mₑ": {"along b": 5.4, "at 6° from [101]": 6.9, "at 2° from [10−1]": 18}, "hole_density_of_states_mass_mₑ": 6.8, "effective_density_of_valence_states_at_300_K_per_cm3": 4.4e+20, "valence_top_at": "zone-boundary point k = (0.5, 0, 0)", "distance_to_the_next_valence_band_eV": 0.0}, "structure": {"cell": {"a": 9.192, "b": 6.729, "c": 10.547, "beta": 94.64}, "sites": [["C", "4e", 0.1317, 0.1143, 0.145], ["C", "4e", 0.1972, 0.0378, 0.2612], ["C", "4e", 0.2261, 0.1702, 0.0511], ["C", "4e", 0.3455, 0.0291, 0.2805], ["C", "4e", 0.3736, 0.1569, 0.0766], ["H", "4e", 0.0563, 0.7004, 0.456], ["H", "4e", 0.0804, 0.5914, 0.3096], ["H", "4e", 0.13, -0.0114, 0.3348], ["H", "4e", 0.1814, 0.2241, 0.9595], ["H", "4e", 0.4006, 0.5239, 0.8685], ["H", "4e", 0.4505, 0.1996, 0.0089], ["H", "4e", 0.4561, 0.579, 0.29], ["O", "4e", 0.1123, 0.6252, 0.0943], ["O", "4e", 0.2735, 0.5449, 0.2465], ["O", "4e", 0.3435, 0.6555, 0.0674], ["N", "4e", 0.0121, 0.6313, 0.3761], ["N", "4e", 0.2435, 0.6098, 0.1345], ["N", "4e", 0.4318, 0.0895, 0.1902]], "relaxed_in": "r²SCAN+rVV10", "starting_structure": "a measured one from the Crystallography Open Database"}, "ground_state": {"method": "r²SCAN+rVV10", "program": "dft", "energy_above_hull_meV_per_atom": 359, "magnetic_order": "none"}, "notes_on_the_results": {"notes": ["The conduction band comes within 0.02 eV of its bottom at the zone-boundary point k = (0.5, 0, 0) too.", "The remaining notes are on the crystal's structure and ground state.", "Its volume ends 5% smaller than in the measured structure from which it began. The calculation leaves out thermal and zero-point expansion."], "on_the_method": {"known_error": "We have no test on crystals of molecules or on bands as narrow as its electrons' and holes', whose masses depend strongly on the functional, and whose real carriers often hop as small polarons."}}, "run_times": {"this_property": ["r²SCAN+rVV10 single point with band energies, 7 runs (72 atoms, 18 k-points): from 6 s (bands at 2 k-points) to 2.0 min (bands at 320 k-points) on 16 vCPUs, summing to 6.8 min.", "BoltzTraP2, band interpolation and Boltzmann transport (72 atoms, 16 bands, 474 irreducible k-points): 13 s on 4 vCPUs (AMD EPYC).", "Together these used 1.8 vCPU-hours."]}}